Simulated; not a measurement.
{"formula": "Ba2BiTaO6", "space_group": "C2/m", "property": "Bader charges", "method": {"name": "r²SCAN, with Bader's analysis of the density", "program": "our DFT code", "known_error": "In our tests on over 100 crystals, our DFT code's and VASP's mean charges of an element differed by 0.01 e in the median, and by about 0.3 e at most, in perchlorates, where our DFT code's match a calculation with all the electrons."}, "notes": ["A Bader charge is not an oxidation state: in a salt it's usually smaller, and in an alloy it also counts how the atoms share the space.", "Our own script averages the atoms' charges, and gives any maximum of the density on a bond between two like atoms of a non-metal or metalloid to those atoms.", "The values leave out spin–orbit coupling.", "The remaining notes are on the crystal's structure and ground state.", "With spin–orbit coupling a gap in r²SCAN is usually too narrow, so it needn't be nearer the real one than the gap without."], "values": {"mean_charges_e": {"Ba": 1.59, "Bi": 1.94, "Ta": 2.98, "O": -1.35}, "mean_basin_volumes_Å3": {"Ba": 23.3, "Bi": 16.8, "Ta": 9.0, "O": 14.2}}, "structure": {"cell": {"a": 10.462, "b": 6.046, "c": 6.109, "beta": 125.29}, "sites": [["Ba", "4i", 0.2489, 0, 0.7442], ["Bi", "2a", 0, 0, 0], ["Ta", "2d", 0, 0.5, 0.5], ["O", "4i", 0.2712, 0, 0.2072], ["O", "8j", 0.0347, 0.2678, 0.3073]], "relaxed_in": "r²SCAN", "starting_structure": "a calculated one from the Materials Project"}, "ground_state": {"method": "r²SCAN", "program": "our DFT code", "energy_above_hull_meV_per_atom": 10, "magnetic_order": "none"}, "notes_on_the_results": {"notes": ["The remaining notes are on the crystal's structure and ground state.", "Without spin–orbit coupling, a wide gap in r²SCAN of an oxide of Bi is typically within about 10% of the measured edge of absorption."]}, "run_times": {"this_property": ["Our DFT code, r²SCAN single point with Bader charges (10 atoms, 6×6×6 k-mesh): 9 s on 4 vCPUs (AMD EPYC)."]}}